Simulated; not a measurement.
{"formula": "Sr3WO6", "space_group": "C2/m", "property": "elastic stiffness", "method": {"name": "r²SCAN, from the stresses under strains of about 1% with the atoms relaxed, at 0 K", "program": "dft", "known_error": "In our tests of r²SCAN on semiconductors and insulators without moments, the bulk modulus was typically 6% from the measured one (167 crystals), and the shear modulus 4%, mostly too high (57)."}, "notes": ["The constants are the independent ones, in Voigt's notation, with x along a and y in the plane of a and b.", "The first three moduli are a polycrystal's, as Hill's means of Reuss's and Voigt's bounds, and they give the sound speeds and the Debye temperature. The hydrostatic bulk modulus is a single crystal's, in the limit of zero pressure. The minimum conductivity is Cahill's estimate of what vibrations alone would carry in the same solid fully disordered, at high temperature, and isn't the crystal's.", "An elastically stable crystal can still have unstable vibrations.", "The values leave out spin–orbit coupling.", "The remaining notes are on the crystal's structure and ground state.", "In a wide-gap oxide of Ti, V, Nb, Ta, Mo or W, the gap in r²SCAN is typically 0 to 15% below the measured edge of absorption, by our tests."], "caution": "Some of these results are doubtful; see the notes after them.", "values": {"bulk_modulus_GPa": 115, "shear_modulus_GPa": 37.9, "young_modulus_GPa": 102, "poisson_ratio": 0.35, "elastically_stable": true, "elastic_constants_GPa": {"C11": 206, "C12": 49.4, "C13": 83.0, "C22": 182, "C23": 100, "C33": 194, "C44": 64.6, "C55": 57.3, "C66": 11.8, "C15": 5.7, "C25": -11.0, "C35": -26.1, "C46": -14.1}, "density_g_per_cm3": 6.06, "hydrostatic_bulk_modulus_GPa": 113, "bulk_modulus_bounds_GPa": [113, 116], "shear_modulus_bounds_GPa": [25.7, 50.1], "universal_anisotropy_index": 4.8, "bulk_over_shear_modulus": 3.03, "young_moduli_along_x_y_z_GPa": [165, 130, 114], "linear_compressibilities_along_x_y_z_per_TPa": [3.08, 3.53, 2.2], "longitudinal_sound_speed_km_per_s": 5.22, "transverse_sound_speed_km_per_s": 2.5, "mean_sound_speed_km_per_s": 2.81, "debye_temperature_K": 340, "minimum_lattice_thermal_conductivity_W_per_m_K": 0.94}, "structure": {"cell": {"a": 10.099, "b": 5.902, "c": 5.984, "beta": 123.55}, "sites": [["Sr", "2a", 0, 0, 0], ["Sr", "4i", 0.2445, 0, 0.7233], ["W", "2d", 0, 0.5, 0.5], ["O", "4i", 0.2878, 0, 0.1789], ["O", "8j", 0.0637, 0.2712, 0.3479]], "relaxed_in": "r²SCAN", "starting_structure": "a calculated one from the Alexandria database"}, "ground_state": {"method": "r²SCAN", "program": "dft", "energy_above_hull_meV_per_atom": 25, "magnetic_order": "none"}, "notes_on_the_results": {"notes": ["The crystal is so anisotropic that its polycrystal's shear modulus, and what follows from that, is only a rough guide.", "The remaining notes are on the crystal's structure and ground state.", "The crystal lies 25 meV per atom above another structure of this formula, one from the Materials Project in space group P1."]}, "run_times": {"this_property": ["r²SCAN relaxation in a fixed cell for the elastic constants, 9 runs (10 atoms, 5×5×5 k-mesh): from 5 s (1 step) to 12 s (4 steps) on 16 vCPUs (AMD EPYC), summing to 75 s."]}}